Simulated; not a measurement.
{"step": "CH3CH2OH* → CH3CHOH* + H*", "covered_by": "cod*, 2 in the cell, or 1.3 a nm²", "abbreviations": {"cod": "1,5-cyclooctadiene, C8H12"}, "face": "Ru(0001)", "about": "Part of a network of reactions for the thermal atomic layer deposition of Ru on itself. The slab was cut from the crystal at rev-vdW-DF2's lattice (a = 2.711, c = 4.276 Å), and is 6.4 Å thick, with its lowest 50% of atoms held. In rev-vdW-DF2's tests of this slab with Cl, CO and an adatom, a finer k-mesh than the energies' moved an energy of adsorption by up to 0.01 eV (0.5%), a wider cell (where the site was the same) by 0.01 eV (0.6%), and more held layers by 0.07 eV (3.3%), where the percentages are of those energies' mean size.", "method": "Plane-wave PAW DFT in our DFT code. rev-vdW-DF2 made the structures and vibrations, from starts that learned potentials proposed, and r²SCAN+rVV10, optB88-vdW and RPBE are single points on those structures. optB88-vdW is close kin to rev-vdW-DF2, so their agreement shows little. RPBE has no dispersion, so it binds large fragments too weakly, to the slab and to each other. A star marks what is adsorbed. Energies are electronic, with no zero-point energy unless they say so. PET-MAD ran with D3 dispersion. The slab is Ru100, with its lowest 50 atoms held, in a cell of 1.59 nm² by 25 Å, with a dipole correction. Its k-mesh is 2×2 shifted for structures and 3×3 shifted for energies, which are extrapolated from a Gaussian smearing of 0.2 eV. Each energy had a search for lower electronic states. rev-vdW-DF2's also tested for a magnet, and the other methods have spin only where it found one. In a bond or a structure the slab's atoms are marked (s) and the layer's (l), and z is from the slab's highest atom under the layer alone. Atoms count as bonded within 1.22 times the sum of their covalent radii plus 0.1 Å, and hollows of different stacking aren't told apart. Wavenumbers are with the slab held still, so by the reduced mass the stretch of a bond to one of its atoms is too low, by up to about half where that atom is much the lighter. The layer is held still too, so the stretch of a heavy atom's bond to one of its light atoms can be several times too low. The layer's copies are spectators, and whatever the equation names is added to them. Every structure has that same count, which stay whole on the slab but are arranged anew, and its energy is taken against the layer alone, as its own search arranged it, which needn't be the lowest way. What is added can squeeze the spectators into the rest of a small cell, which can cost more than on a wide face at this coverage. Only a metal atom that is added, bare or in a complex, may bond to spectators, and not if one of its ligands is their like. Any other bond to one counts as another species, and so as another step. Whether such a layer would form, or last at a process's temperature, isn't tested here. Each reactant and product is at its lowest found, in a cell of its own with the whole layer.", "the_layer_alone_in_rev-vdW-DF2": {"copies_by_their_bonds": {"C to 2 Ru (×4); H to 1 Ru (×4)": 1, "C to 1 Ru (×4); H to 1 Ru (×2)": 1}}, "search": "The learned potential PET-MAD began 18 scans and 40 guesses with the bonds half made, tried tops in 112 further arrangements of the spectators, and refined the lowest. DFT tried 3 of its lowest paths, and a lower one may exist. Moves between sites, of the spectators too, are taken to be faster than the step.", "known_errors": ["Against 15 barriers of small molecules on Ru, Rh, Ir and NiAl, derived from measurements (three are those of functionals that match molecular beams, one of them RPBE), the mean absolute error was 0.41 eV (46% of the mean size) in rev-vdW-DF2, 0.50 (55%) in r²SCAN+rVV10, 0.35 (39%) in optB88-vdW and 0.16 (18%) in RPBE. On average rev-vdW-DF2 put the 7 from the gas 0.56 eV (77%) too low, the 5 splittings on the surface 0.29 eV (31%) too low and the 3 recombinations 0.28 eV (22%) too high. In rev-vdW-DF2, 29 differences between them of over 0.2 eV (0.87 on average) were 58% off, and 86% had the right sign. So rev-vdW-DF2 missed our pass mark (0.2 eV and 25%, with differences under 50% off and 85% right in sign). RPBE met it. Trends between faces are barely tested. No measured case had a halogen, a precursor or a large ligand, or was on Mo or a silicide.", "That check is of clean faces. Among spectators only two values were checked, water's binding among O on Ru and CO's barrier to burning among O on Rh (with 0.44 of a layer, against the measured 0.5), and the mean absolute error was 0.18 eV (20% of the mean size) in rev-vdW-DF2, 0.33 (37%) in r²SCAN+rVV10, 0.18 (21%) in optB88-vdW and 0.27 (30%) in RPBE. These are too few for a pass.", "A lower arrangement may exist. A fragment that is no step's reactant has seldom had such a start.", "Of 161 random states and tops on covered faces, a search twice as long from another seed found one lower by over 0.1 eV for 29 (18%), by 1.12 eV at most, and only a higher one for 25. It found one for 1 of the 2 that had none.", "In 14 random cases with no spin in the narrower cells, VASP's r²SCAN+rVV10 gave the saddles' heights over their two ends within 0.008 eV of this program's on average (1.0% of their mean size), and 0.04 eV at worst."], "outcome": "The top is a saddle that was converged on DFT's forces, with a negative curvature along its mode. DFT relaxations from its two sides gave the structures before and after it. Those could stop at 0.05 eV/Å, so either may be a shelf and no true minimum.", "top_above_the_reactants_eV": {"covered": {"rev-vdW-DF2": 0.77, "r²SCAN+rVV10": 0.77, "optB88-vdW": 0.97, "RPBE": 0.94, "range": "0.20 eV, 23% of their mean size (0.20 eV without RPBE)"}, "clean": {"rev-vdW-DF2": 0.63, "r²SCAN+rVV10": 0.63, "optB88-vdW": 0.75, "RPBE": 0.83}}, "top_above_the_free_molecule_eV": {"covered": {"rev-vdW-DF2": 0.08, "r²SCAN+rVV10": -0.04, "optB88-vdW": 0.2, "RPBE": 1.11, "range": "1.15 eV, 322% of their mean size (0.24 eV without RPBE)", "signs": "differ"}, "clean": {"rev-vdW-DF2": -0.2, "r²SCAN+rVV10": -0.39, "optB88-vdW": -0.12, "RPBE": 0.8}}, "top_above_the_products_eV": {"covered": {"rev-vdW-DF2": 0.92, "r²SCAN+rVV10": 1.02, "optB88-vdW": 1.02, "RPBE": 0.78, "range": "0.24 eV, 26% of their mean size (0.10 eV without RPBE)"}, "clean": {"rev-vdW-DF2": 0.86, "r²SCAN+rVV10": 0.94, "optB88-vdW": 0.82, "RPBE": 0.73}}, "reaction_energy_eV": {"covered": {"rev-vdW-DF2": -0.15, "r²SCAN+rVV10": -0.25, "optB88-vdW": -0.05, "RPBE": 0.16, "range": "0.41 eV, 269% of their mean size (0.20 eV without RPBE)", "signs": "differ, but only by RPBE's"}, "clean": {"rev-vdW-DF2": -0.22, "r²SCAN+rVV10": -0.31, "optB88-vdW": -0.07, "RPBE": 0.09}}, "rise_of_the_top_from_the_clean_face_eV": {"rev-vdW-DF2": 0.28, "r²SCAN+rVV10": 0.35, "optB88-vdW": 0.32, "RPBE": 0.31, "range": "0.07 eV, 22% of their mean size (0.07 eV without RPBE)", "signs": "agree"}, "rates": {"about": "By transition-state theory, at kT/h over the highest in free energy of the top and the two sides, with no tunnelling, diffusion or count of equivalent paths. Where two fragments meet, a constant is per site, and is to be multiplied by both coverages. The adsorbate's atoms vibrate harmonically on a rigid slab, with imaginary modes and those under 50 cm⁻¹ raised to that, which understates the entropy of what is loosely bound. They leave out the layer's own vibrations and the entropy of its arrangements.", "°C": [200, 300, 400], "forward": {"rev-vdW-DF2_zero_point_change_to_the_top_eV": -0.16, "rev-vdW-DF2_prefactor_over_the_top_at_300_°C_per_s": "1.1e+12", "log10_rate_constant_per_s": {"rev-vdW-DF2": [5.5, 6.7, 7.5], "r²SCAN+rVV10": [5.5, 6.7, 7.5], "optB88-vdW": [3.4, 4.9, 6.0], "RPBE": [3.7, 5.2, 6.3], "range": [2.1, 1.8, 1.5], "range_without_RPBE": [2.1, 1.8, 1.5]}}, "backward": {"rev-vdW-DF2_zero_point_change_to_the_top_eV": -0.02, "rev-vdW-DF2_prefactor_over_the_top_at_300_°C_per_s": "1.6e+13", "log10_rate_constant_per_s": {"rev-vdW-DF2": [3.5, 5.2, 6.5], "r²SCAN+rVV10": [2.4, 4.4, 5.7], "optB88-vdW": [2.4, 4.4, 5.7], "RPBE": [5.0, 6.5, 7.5], "range": [2.6, 2.1, 1.8], "range_without_RPBE": [1.1, 0.8, 0.8]}}, "from_the_gas": {"about": "Of an ideal gas that is trapped at every collision, and then either leaves or takes this step, on 15 sites a nm². It assumes a free way to where the path begins, which may be a ready hole in the layer, so the real chance may be orders of magnitude lower.", "collisions_per_site_and_s_at_10_Pa": [12000.0, 11000.0, 10000.0], "log10_chance_per_collision_if_the_way_in_is_free": {"rev-vdW-DF2": [-4.0, -3.9, -3.9], "r²SCAN+rVV10": [-2.7, -2.9, -2.9], "optB88-vdW": [-5.2, -5.0, -4.7], "RPBE": [-14.9, -13.0, -11.6], "range": [12.2, 10.1, 8.7], "range_without_RPBE": [2.5, 2.1, 1.8]}}}, "in_rev-vdW-DF2": {"apart": {"CH3CH2OH*": "no bond to the slab", "CH3CHOH*": "C to 1 Ru; O to 1 Ru", "H*": "H to 3 Ru"}, "along_the_path": {"before": {"eV_against_the_top_on_the_structures_mesh": -0.71, "parting_C5–H6_Å": 1.11, "bonded": "O to 1 Ru"}, "top": {"eV_against_the_top_on_the_structures_mesh": 0.0, "parting_C5–H6_Å": 1.49, "bonded": "C to 1 Ru; H to 1 Ru; O to 1 Ru"}, "after": {"eV_against_the_top_on_the_structures_mesh": -0.85, "parting_C5–H6_Å": 2.74, "bonded": "C to 2 Ru; H to 3 Ru; H to 1 Ru; O to 1 Ru"}}, "at_the_top": {"bonds_to_the_slab_Å": {"C5–Ru(s)": [2.33], "H6–Ru(s)": [1.69], "O8–Ru(s)": [2.37]}, "own_bonds_Å": {"C1–H2": 1.1, "C1–H3": 1.1, "C1–H4": 1.1, "C1–C5": 1.52, "C5–H7": 1.1, "C5–O8": 1.45, "O8–H9": 0.99}, "bader_charge_e": -0.18, "bader_charges_e": {"C1": 0.03, "H2": 0.0, "H3": -0.01, "H4": 0.02, "C5": 0.29, "H6": -0.04, "H7": 0.05, "O8": -1.04, "H9": 0.52}, "work_function_eV": {"the_layer_alone": 3.68, "with_it": 3.5}, "wavenumbers_cm-1": "909i 69 90 129 206 233 255 372 456 528 630 800 915 1005 1042 1069 1229 1322 1343 1422 1430 1772 2919 2960 2984 3005 3268", "to_the_nearest_spectators_Å": ["H9–H(l) 2.44", "H3–H(l) 2.67"], "structure_Å": "C1 0.00 0.00 3.00; H2 -0.13 -0.55 3.94; H3 1.01 0.44 2.97; H4 -0.72 0.83 2.97; C5 -0.24 -0.91 1.81; H6 0.45 0.01 0.87; H7 -1.26 -1.33 1.84; O8 0.64 -2.06 1.81; H9 1.57 -1.71 1.72; Ru(s) -0.58 -0.34 -0.42; Ru(s) 0.74 -2.70 -0.47; H(l) 3.82 -2.60 1.45; H(l) 3.45 1.15 2.14"}}, "notes": ["CH3CH2OH* is bound differently on the clean face (O to 1 Ru), so the two faces' values are of unlike states.", "Some of the clean face's values are from a cell of another width.", "In RPBE the reactant lies above the free molecule at this structure, so barriers and rates from that state mean little there."], "doubts": ["The barrier to getting through the layer from the gas has no estimate here, and may be what limits this step."], "run_times": ["a search for a fragment's layers with the learned potential PET-MAD (260 atoms): 7,534 s on 16 vCPUs (AMD EPYC).", "anneals by molecular dynamics, and relaxations with a learned potential, and not DFT (140 atoms): 61 s on one shared H100.", "relaxations with a learned potential, and not DFT (140 atoms): 1 s on one shared H100.", "rev-vdW-DF2 relaxation of a slab in our DFT code, 4 runs (140 atoms): 224 to 499 s each on 16 vCPUs (AMD EPYC).", "rev-vdW-DF2 single point on a slab in our DFT code, with a search for lower electronic states, 3 runs (140 to 149 atoms): 154 to 1,228 s each on 16 vCPUs (AMD EPYC, Intel Xeon).", "a search for a fragment's poses with the learned potential PET-MAD (109 atoms): 677 s on 16 vCPUs (AMD EPYC).", "a search for a step's saddles with the learned potential PET-MAD, 2 runs (109 to 149 atoms): 1,861 to 2,238 s each on 16 vCPUs (AMD EPYC, Intel Xeon).", "a search for a fragment's poses among spectators with the learned potential PET-MAD (149 atoms): 828 s on 16 vCPUs (Intel Xeon).", "rev-vdW-DF2 search for a saddle and its ends in our DFT code, with the learned potential PET-MAD choosing the steps (149 atoms): 6,645 s on 16 vCPUs (Intel Xeon).", "r²SCAN+rVV10 single point on a slab in our DFT code, with a search for lower electronic states, 2 runs (140 to 149 atoms): 545 to 619 s each on 16 vCPUs (AMD EPYC, Intel Xeon).", "optB88-vdW single point on a slab in our DFT code, with a search for lower electronic states, 2 runs (140 to 149 atoms): 139 to 165 s each on 16 vCPUs (AMD EPYC).", "RPBE single point on a slab in our DFT code, with a search for lower electronic states, 2 runs (140 to 149 atoms): 106 to 231 s each on 16 vCPUs (AMD EPYC, Intel Xeon).", "rev-vdW-DF2 force constants of an adsorbate by finite differences in our DFT code, 2 runs (149 atoms): 955 to 1,281 s each on 16 vCPUs (AMD EPYC)."]}